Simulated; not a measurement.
{"formula": "AgZnF4", "space_group": "P2_1/c", "property": "orbital make-up of the electronic states", "method": {"name": "r²SCAN, with Löwdin's projections of the states", "program": "our DFT code", "known_error": "In our tests on 61 crystals, our DFT code and VASP agreed within 0.05 eV on a centre and 1 point on a share nine times in ten, but another choice of orbitals often changes a share by 10 to 60% of itself, and typically moves a centre by 0.1 eV, or by 0.3 for an early metal's d and 0.7 for a metal's p."}, "notes": ["Our DFT code projects the states on free atoms' orbitals, made orthogonal by Löwdin's method, and our own script averages over energy, so counts and shares are approximate.", "A shell's centre is the mean energy of the middle 80% of its filled states, over all its element's atoms, and its marks are the means around their 10% and 90% points. Its count includes its share of the bonds, so a formally empty shell has one too.", "What a shell has below the lowest energy that is counted, as in the 2s bands of N, O and F, is left out, so its count can be short.", "In our tests against measurement (in arXiv:1505.05245 and arXiv:2007.11150), r²SCAN put the d states of Zn and Cd 1.6 to 3.2 eV too high.", "Energies are from the valence-band top, and states are counted down to −12 eV, or −17 for Zn 3d. A shell may have gaps between its marks, so its centre is a mean and needn't be a level. Weight in a distant band can pull a mark far out, and the centre too.", "The shares of the highest filled and the lowest empty state are means over any states that are degenerate with them. Those within 0.3 eV can differ, since a flatter band nearby can outweigh that state.", "The rest of the states lies in shells that aren't named, such as most elements' outer s, or in no orbital, as between the atoms. Most metals' empty p shells aren't projected on, so their neighbours' counts and shares take in part of that weight.", "The remaining notes are on the crystal's structure and ground state.", "r²SCAN can choose the wrong magnetic order, or give one to a crystal that really has none."], "caution": "The crystal's structure or ground state is in some doubt; see the notes after the results.", "values": {"filled_shells": {"Ag 4d": {"electrons_per_atom": 9.3, "centre_eV": -2.29, "lower_mark_eV": -4.8, "upper_mark_eV": -0.5}, "Zn 3d": {"electrons_per_atom": 9.9, "centre_eV": -3.56, "lower_mark_eV": -5.2, "upper_mark_eV": -1.6}, "F 2p": {"electrons_per_atom": 5.7, "centre_eV": -3.29, "lower_mark_eV": -5.4, "upper_mark_eV": -1.1}}, "shares_within_0.3_eV_of_the_valence_band_top_percent": {"F 2p": 47, "Ag 4d": 46, "Zn 3d": 6, "the rest": 2}, "shares_within_0.3_eV_of_the_conduction_band_bottom_percent": {"Ag 4d": 58, "F 2p": 36, "Zn 3d": 2, "the rest": 4}, "shares_of_the_highest_filled_state_percent": {"F 2p": 50, "Ag 4d": 44, "Zn 3d": 5, "the rest": 1}, "shares_of_the_lowest_empty_state_percent": {"Ag 4d": 59, "F 2p": 35, "Zn 3d": 2, "the rest": 4}}, "structure": {"cell": {"a": 5.667, "b": 4.917, "c": 5.791, "beta": 106.8}, "sites": [["Ag", "2a", 0, 0, 0], ["Zn", "2d", 0.5, 0, 0.5], ["F", "4e", 0.1707, 0.1686, 0.4062], ["F", "4e", 0.3639, 0.6986, 0.6757]], "relaxed_in": "r²SCAN", "starting_structure": "a calculated one, made by putting other elements into a structure from the Materials Project or the Crystallography Open Database and relaxing it with the learned potential PET-OMat"}, "ground_state": {"method": "r²SCAN", "program": "our DFT code", "energy_above_hull_meV_per_atom": 29, "magnetic_order": "antiferromagnetic"}, "notes_on_the_results": {"notes": ["The remaining notes are on the crystal's structure and ground state.", "Started from a learned potential's guess instead, DFT relaxes the crystal into another form, with space group P2_1/c and 12.16 Å³ per atom, which is 3 meV per atom lower.", "Without a U, the gap in r²SCAN of a compound with moments on an open d shell can be several times too narrow."]}, "run_times": {"this_property": ["Our DFT code, r²SCAN single point with density of states (24 atoms, 120 k-points, 528-point k-mesh for the density of states, spin-polarised): 1.8 min on 16 vCPUs (AMD EPYC)."]}}